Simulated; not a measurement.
{"formula": "Sc2Co", "space_group": "I4/mmm", "property": "electric field gradients and quadrupole couplings", "method": {"name": "r²SCAN", "program": "dft", "known_error": "In our tests on 74 crystals, none a known magnet or with a U, 83 quadrupole couplings lay typically 10% from the measured ones, but small ones can be far off, and in four salts with nearly degenerate d orbitals Fe's Mössbauer splittings were mostly 1.6 to 3 times too large."}, "notes": ["The gradients are for atoms at rest. Vzz is the tensor's principal value of largest size. A coupling is the size of eQVzz/h, for the isotope's tabulated quadrupole moment Q (Stone, IAEA, INDC(NDS)-0833, 2021).", "The gradients are those of the magnetic state, whose order, uneven filling of the orbitals or slight distortion can give a site a gradient or an asymmetry that the structure's symmetry forbids. Where it makes a site's atoms differ, the largest is given. An NQR line leaves out the hyperfine field of that order, which would split it.", "The remaining notes are on the crystal's structure and ground state.", "r²SCAN can give a metal moments that are too large, or that the real one lacks, and can choose the wrong order."], "caution": "Some of these results are doubtful; see the notes after them.", "values": {"sites": {"Sc": {"Vzz_1e21_V_per_m2": 0.04}, "Co": {"Vzz_1e21_V_per_m2": 0.64, "asymmetry": 0.0, "isotope": "59Co", "quadrupole_coupling_size_MHz": 6.46, "highest_NQR_line_MHz": 1.39}}}, "structure": {"cell": {"a": 3.186, "c": 11.303}, "sites": [["Sc", "4e", 0, 0, 0.3661], ["Co", "2a", 0, 0, 0]], "relaxed_in": "r²SCAN", "starting_structure": "a calculated one from the Alexandria database"}, "ground_state": {"method": "r²SCAN", "program": "dft", "energy_above_hull_meV_per_atom": 0, "magnetic_order": "ferromagnetic"}, "notes_on_the_results": {"notes": ["At Co, a coarser mesh of k-points may change the gradient by up to a quarter, or by 0.04 × 10²¹ V/m² where it is small.", "At Sc the asymmetry comes out as 0.00, with Vzz along c (towards a neighbouring Sc), and 45Sc's coupling and highest NQR line as 0.206 and 0.044 MHz. Only Vzz is given as a value, and it shows only that the gradient is near zero, since in a metal so small a one may be mostly the k-mesh's noise."]}, "run_times": {"this_property": ["r²SCAN single point with electric field gradients, 2 runs (3 atoms, spin-polarised): 30 s (7,776 k-points) and 77 s (18,000 k-points) on 16 vCPUs (Intel Xeon)."]}}